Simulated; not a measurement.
{"formula": "SrCaGaSi", "space_group": "Amm2", "property": "electric field gradients and quadrupole couplings", "method": {"name": "r²SCAN", "program": "dft", "known_error": "In our tests on 74 crystals, 83 quadrupole couplings of various elements lay typically 10% from the measured ones, and within 25% four times in five, though small ones can be far off."}, "notes": ["The gradients are for atoms at rest. Vzz is the tensor's principal value of largest size. A coupling is the size of eQVzz/h, for the isotope's tabulated quadrupole moment Q (Stone, IAEA, INDC(NDS)-0833, 2021)."], "caution": "Some of these results are doubtful; see the notes after them.", "structure": {"cell": {"a": 4.154, "b": 4.571, "c": 11.503}, "sites": [["Sr", "2a", 0, 0, 0], ["Ca", "2b", 0.5, 0, 0.2784], ["Ga", "2a", 0, 0, 0.7103], ["Si", "2b", 0.5, 0, 0.5821]], "relaxed_in": "r²SCAN", "starting_structure": "a calculated one from the Alexandria database"}, "values": {"sites": {"Sr": {"Vzz_1e21_V_per_m2": 0.63, "asymmetry": 0.79, "isotope": "87Sr", "quadrupole_coupling_size_MHz": 4.66, "highest_NQR_line_MHz": 0.736}, "Ca": {"Vzz_1e21_V_per_m2": -1.22, "asymmetry": 0.14, "isotope": "43Ca", "quadrupole_coupling_size_MHz": 1.2, "highest_NQR_line_MHz": 0.258}, "Ga": {"Vzz_1e21_V_per_m2": -3.32, "asymmetry": 0.78, "Vzz_axis": "along c", "isotope": "69Ga", "quadrupole_coupling_size_MHz": 13.7, "highest_NQR_line_MHz": 7.52}, "Si": {"Vzz_1e21_V_per_m2": -1.86, "asymmetry": 0.31}}}, "ground_state": {"method": "r²SCAN", "program": "dft", "energy_above_hull_meV_per_atom": 24, "magnetic_order": "none"}, "notes_on_the_results": {"notes": ["By Löwdin's projections, Ga's p orbital along the axis of Vzz holds 0.91 electrons, and the two across it 0.80 each on average. These counts move charge from anions to cations, so they compare only between sites with like neighbours, and to about 0.03 electron. In our tests an imbalance of under 0.2 electron followed the gradient poorly.", "At Sr, Ca and Si, a coarser mesh of k-points may change the gradient by up to a quarter, or by 0.04 × 10²¹ V/m² where it is small."]}, "run_times": {"this_property": ["r²SCAN single point with electric field gradients, 2 runs (4 atoms): 19 s (3,600 k-points) and 35 s (9,600 k-points) on 16 vCPUs (AMD EPYC).", "r²SCAN single point (4 atoms, 1,920 k-points): 36 s on 4 vCPUs (AMD EPYC).", "Together these used 17 vCPU-minutes."]}}